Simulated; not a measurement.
{"material": "amorphous Sb₃₇Te₅₅Se₈", "nominal_atomic_percent": {"Sb": 37.0, "Se": 8.0, "Te": 55.0}, "how_its_cells_were_made": "A learned potential (a NEP) cooled 6 melts of about 100 atoms (starting temperature 1200 K) at 0.7 to 6.3 K/ps, under 0.3 GPa, and another, PET-MAD, annealed them. VASP, in r²SCAN+rVV10 without spin, then relaxed each glass's atoms and volume at 0 K. The melts were cooled under a load, which was chosen to bring six trial glasses near their measured densities. So fast a quench leaves more disorder than a real glass has, and the composition may really crystallise or unmix.", "remarks": ["Some of these results are doubtful; see the notes after them."], "cell": "Number 2 of 5. One cell's values scatter about the glass's.", "atoms_in_the_cell": {"Sb": 36, "Se": 8, "Te": 54}, "structure": {"method": "A learned potential's quench, last relaxed in r²SCAN+rVV10 by our DFT code.", "cubic_cell_side_angstrom": 15.047, "positions_angstrom": {"Sb": [[0.64, 10.52, 12.19], [5.62, 13.83, 6.65], [3.11, 7.18, 7.58], [11.95, 11.84, 10.39], [8.62, 12.04, 8.55], [10.77, 13.24, 13.64], [12.75, 8.83, 4.68], [11.78, 2.54, 9.54], [3.71, 7.32, 12.14], [0.48, 8.31, 14.17], [9.12, 7.13, 0.16], [2.96, 3.56, 5.71], [0.51, 0.52, 3.04], [12.27, 13.68, 6.98], [9.17, 9.56, 3.14], [3.19, 2.85, 0.72], [0.88, 14.4, 13.92], [6.95, 12.04, 12.1], [9.35, 1.76, 6.43], [1.59, 12.08, 5.67], [8.24, 2.09, 11.64], [6.55, 5.18, 6.68], [13.77, 1.12, 6.37], [4.31, 1.57, 11.48], [6.54, 3.96, 13.28], [0.85, 15.01, 10.62], [12.69, 8.97, 13.77], [6.03, 4.9, 2.31], [9.43, 1.68, 2.41], [4.02, 10.96, 9.73], [14.07, 5.17, 1.28], [5.06, 10.87, 3.55], [10.09, 5.73, 11.37], [6.11, 9.49, 14.56], [7.23, 9.04, 7.93], [4.97, 2.85, 7.6]], "Se": [[4.89, 4.1, 11.19], [6.24, 13.25, 9.95], [4.25, 5.25, 0.41], [0.78, 7.66, 6.35], [3.57, 9.05, 14.08], [6.44, 1.16, 5.95], [1.83, 2.14, 11.79], [5.8, 9.54, 10.92]], "Te": [[11.13, 10.72, 7.89], [8.31, 12.73, 1.67], [10.93, 7.23, 3.2], [9.35, 10.64, 11.56], [4.71, 10.23, 7.05], [14.18, 12.13, 14.19], [12.92, 4.83, 10.78], [13.81, 8.96, 2.01], [8.68, 3.64, 4.38], [1.43, 5.52, 2.82], [2.33, 4.57, 8.43], [13.93, 6.23, 8.54], [14.69, 2.99, 14.62], [8.85, 3.91, 9.42], [14.65, 2.03, 8.91], [4.18, 13.48, 4.21], [3.0, 13.35, 12.37], [5.21, 1.38, 14.24], [11.41, 6.76, 7.46], [13.58, 0.84, 0.98], [10.97, 13.61, 1.46], [7.07, 0.09, 2.48], [7.59, 6.89, 12.77], [11.87, 3.3, 6.82], [6.07, 6.68, 9.05], [0.79, 10.89, 1.57], [2.38, 14.32, 1.27], [7.99, 12.57, 5.81], [10.32, 14.42, 9.01], [1.15, 6.02, 12.68], [12.99, 3.5, 3.26], [14.38, 12.75, 8.75], [0.02, 10.2, 7.33], [2.96, 14.52, 8.75], [8.29, 4.01, 0.77], [12.2, 0.44, 12.61], [10.51, 2.58, 13.22], [9.69, 9.97, 0.3], [5.14, 11.81, 0.92], [2.14, 8.66, 10.14], [6.47, 7.99, 1.88], [11.18, 11.15, 4.4], [4.61, 2.38, 3.12], [8.27, 7.77, 5.68], [4.41, 6.21, 5.08], [2.29, 9.89, 3.84], [11.71, 6.35, 13.97], [14.41, 13.18, 4.21], [13.37, 9.33, 10.96], [14.45, 5.5, 4.8], [10.22, 8.1, 9.62], [10.82, 0.22, 4.55], [2.1, 0.69, 6.41], [8.24, 14.39, 13.39]]}}, "density": {"method": "The volume that VASP's r²SCAN+rVV10 gave after the learned potential's quench.", "known_error": "It was about 4% under the measured density in 32 chalcogenide glasses and films.", "g_per_cm3": 5.8}, "thermal_conductivity": {"method": "Calculated by the harmonic theory of Allen and Feldman, in r²SCAN+rVV10 without spin, by our plane-wave PAW DFT code. That relaxed the cell's atoms again at its volume, to 0.003 eV/Å, and found its force constants by perturbation theory, at 300 eV and Γ. They were interpolated to 4×4×4 wavevectors. The long-ranged forces of the Born charges are left out in this cell, where the filled and empty levels at that k-point, which may be a defect's, lie within 0.5 eV, and the levels there are smeared by 0.05 eV. A mode's diffusivity sums its couplings to the others by the heat flux, and we gave that sum's delta function a Gaussian's standard deviation of 0.27 meV, which is four spacings of the lower half of the modes. The modes have Bose–Einstein statistics, and the structure is frozen at every temperature. Anharmonicity, the long free paths of sound waves, any electrons' heat and a film's interfaces are left out.", "known_error": "It usually reads low, and it failed its check on changes. For about 35 chalcogenide glasses and films at room temperature, it gave a median of about 0.75 of the measured value, and 0.6 to 1.15 for eight in ten. Most bulk selenides read about 0.7, as did Ge₂Sb₂Te₅, the best-measured film, while one laboratory's films and two Te-rich glasses mostly read high. It followed the changes among bulk Ge–Ga–Se glasses, but among like tellurides it did worse than assuming none. Other temperatures are unchecked, and many such glasses soften or crystallise below 600 K.", "at_300_k_w_per_m_k": 0.158, "along_x_y_and_z_at_300_k_w_per_m_k": [0.15, 0.163, 0.161], "by_temperature_w_per_m_k": {"100 K": 0.147, "150 K": 0.154, "200 K": 0.156, "250 K": 0.157, "300 K": 0.158, "400 K": 0.158, "500 K": 0.159, "600 K": 0.159}, "notes_on_the_results": {"cautions": ["It had an imaginary mode of 3.0 cm⁻¹ at Γ, and was pushed along that and relaxed again."]}}, "notes_on_the_results": {"remarks": ["3 of the 6 melts showed Bragg peaks at first, and ended amorphous only when cooled again, faster.", "1 of the 6 melts ended with crystallites or stacked layers, and is left out."]}, "run_times": ["r²SCAN+rVV10 relaxation, perturbation theory and Allen–Feldman sums in our DFT code (98 atoms): 5,844 s on 16 vCPUs (AMD EPYC)."]}